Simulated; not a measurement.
{"formula": "Ca2AgTaO6", "space_group": "P2_1/m", "property": "band gap under pressure", "method": {"name": "r²SCAN, from cells of slightly less and more volume with the shape and atoms relaxed, at 0 K", "program": "dft", "known_error": "In our tests of r²SCAN on nine mostly stiff crystals without moments, the gap's dE/d ln V was on average 1.0 eV from the measured one and its dE/dP 7 meV per GPa, though a soft crystal's error per GPa can be many times that."}, "notes": ["The slopes leave out spin–orbit coupling, which can change them.", "The remaining notes are on the crystal's structure and ground state.", "In our tests on oxides and fluorides of Cu or Ag that is beyond divalent, the gap in r²SCAN was typically 45 to 65% narrower than HSE06's, which may itself be too wide."], "caution": "Some of these results are doubtful; see the notes after them.", "structure": {"cell": {"a": 5.888, "b": 7.519, "c": 5.969, "beta": 102.72}, "sites": [["Ag", "2a", 0, 0, 0], ["Ca", "2e", 0.035, 0.25, 0.5519], ["Ca", "2e", 0.5262, 0.25, 0.0693], ["Ta", "2d", 0.5, 0, 0.5], ["O", "2e", 0.1097, 0.25, 0.9444], ["O", "2e", 0.3954, 0.25, 0.4539], ["O", "4f", 0.2343, 0.5498, 0.6338], ["O", "4f", 0.3291, 0.5455, 0.1725]], "relaxed_in": "r²SCAN", "starting_structure": "a calculated one from the Materials Project"}, "values": {"gap_slope_with_pressure_meV_per_GPa": null, "gap_slope_with_log_volume_eV": null, "least_direct_gap_slope_with_log_volume_eV": null, "hydrostatic_bulk_modulus_GPa": 103}, "ground_state": {"method": "r²SCAN", "program": "dft", "energy_above_hull_meV_per_atom": 63, "band_gap_eV": 0.83, "band_gap_with_spin_orbit_eV": 0.82, "magnetic_order": "none"}, "notes_on_the_results": {"notes": ["With 2% less and more volume (steps of 0.02 in ln V), and the shape and atoms relaxed, the pressure changes by +2.13 and −1.98 GPa, which is a bulk modulus of 103 GPa. Each 1% of volume changes a by 0.64%, b by 0.10% and c by 0.47%, and the angles too.", "The r²SCAN gap changes by −90 meV when squeezed and by +65 meV when stretched. Those make no single slope. The squeezed side alone gives a dE/d ln V of 4.52 eV and the stretched side 3.27, and neither counts as a result.", "The least direct gap changes by −104 meV when squeezed and by +72 meV when stretched. Those make no single slope. The squeezed side alone gives a dE/d ln V of 5.18 eV and the stretched side 3.61, and neither counts as a result."]}, "run_times": {"this_property": ["r²SCAN relaxation in a fixed cell, 7 runs (20 atoms, 150 k-points): from 6 s (1 step) to 58 s (5 steps) on 16 vCPUs, summing to 3.2 min.", "r²SCAN single point with band energies, 3 runs (20 atoms): from 7 s to 14 s (both of those: 84 k-points, bands at 61 k-points) on 16 vCPUs, summing to 34 s.", "Together these used 60 vCPU-minutes."]}}